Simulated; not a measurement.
{"formula": "MnZrTe3", "space_group": "P2_1/m", "property": "orbital make-up of the electronic states", "method": {"name": "r²SCAN+rVV10, with Löwdin's projections of the states", "program": "our DFT code", "known_error": "In our tests on 61 crystals, our DFT code and VASP agreed within 0.05 eV on a centre and 1 point on a share nine times in ten, but another choice of orbitals often changes a share by 10 to 60% of itself, and typically moves a centre by 0.1 eV, or by 0.3 for an early metal's d and 0.7 for a metal's p."}, "notes": ["Our DFT code projects the states on free atoms' orbitals, made orthogonal by Löwdin's method, and our own script averages over energy, so counts and shares are approximate.", "A shell's centre is the mean energy of the middle 80% of its filled states, over all its element's atoms, and its marks are the means around their 10% and 90% points. Its count includes its share of the bonds, so a formally empty shell has one too.", "Energies are from the valence-band top, and states are counted down to −12 eV, or −17 for Zr 4d, Te 5s and Te 5p. A shell may have gaps between its marks, so its centre is a mean and needn't be a level. Weight in a distant band can pull a mark far out, and the centre too.", "The shares of the highest filled and the lowest empty state are means over any states that are degenerate with them. Those within 0.3 eV can differ, since a flatter band nearby can outweigh that state.", "The rest of the states lies in shells that aren't named, such as most elements' outer s, or in no orbital, as between the atoms. Most metals' empty p shells aren't projected on, so their neighbours' counts and shares take in part of that weight.", "These states are calculated without spin–orbit coupling, which would split Te 5p, and could mix or swap the make-up of the band edges.", "The remaining notes are on the crystal's structure and ground state.", "The ground state's band edges weren't searched for again with spin–orbit coupling, so its gap with that may be too wide. The ground state's two gaps alone don't show whether spin–orbit coupling has inverted the bands.", "r²SCAN+rVV10 can choose the wrong magnetic order, or give one to a crystal that really has none."], "caution": "The crystal's structure or ground state is in some doubt; see the notes after the results.", "values": {"filled_shells": {"Mn 3d": {"electrons_per_atom": 5.4, "centre_eV": -3.52, "lower_mark_eV": -4.6, "upper_mark_eV": -1.7}, "Zr 4d": {"electrons_per_atom": 2.9, "centre_eV": -2.56, "lower_mark_eV": null, "upper_mark_eV": -0.6}, "Te 5s": {"electrons_per_atom": 1.8, "centre_eV": -11.37, "lower_mark_eV": -12.3, "upper_mark_eV": -8.7}, "Te 5p": {"electrons_per_atom": 4.6, "centre_eV": -3.01, "lower_mark_eV": -5.2, "upper_mark_eV": -0.8}}, "shares_within_0.3_eV_of_the_valence_band_top_percent": {"Te 5p": 66, "Zr 4d": 19, "Mn 3d": 8, "Te 5s": 1, "the rest": 5}, "shares_within_0.3_eV_of_the_conduction_band_bottom_percent": {"Zr 4d": 65, "Te 5p": 14, "Mn 3d": 8, "Te 5s": 2, "the rest": 11}, "shares_of_the_highest_filled_state_percent": {"Te 5p": 72, "Zr 4d": 15, "Mn 3d": 5, "Te 5s": 2, "the rest": 7}, "shares_of_the_lowest_empty_state_percent": {"Zr 4d": 66, "Te 5p": 14, "Mn 3d": 7, "Te 5s": 2, "the rest": 10}}, "structure": {"cell": {"a": 8.147, "b": 4.012, "c": 8.221, "beta": 96.16}, "sites": [["Mn", "2e", 0.1325, 0.25, 0.1629], ["Zr", "2e", 0.6196, 0.25, 0.2661], ["Te", "2e", 0.1133, 0.25, 0.8137], ["Te", "2e", 0.3201, 0.25, 0.4683], ["Te", "2e", 0.6234, 0.25, 0.8926]], "relaxed_in": "r²SCAN+rVV10", "starting_structure": "a calculated one from the Alexandria database"}, "ground_state": {"method": "r²SCAN+rVV10", "program": "our DFT code", "energy_above_hull_meV_per_atom": 86, "magnetic_order": "antiferromagnetic"}, "notes_on_the_results": {"notes": ["Part of Zr 4d lies far down, among the s bands, which pull its lower mark down to −7.6 eV, so that isn't given as a value.", "The remaining notes are on the crystal's structure and ground state.", "Calculated moments can open a gap as narrow as this crystal's in one that is really a metal, as r²SCAN's do in TaSe₂, though a real gap may also be wider."]}, "run_times": {"this_property": ["Our DFT code, r²SCAN+rVV10 single point with density of states (20 atoms, 63 k-points, 350-point k-mesh for the density of states, spin-polarised): 89 s on 16 vCPUs (AMD EPYC)."]}}